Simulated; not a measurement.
{"material": "CuPd(110) on YF₃(001) (β-YF₃ structure)", "family": "metal films on oxides and halides", "design": {"metal": "CuPd(110)", "substrate": "YF3(001)"}, "interface": "CuPd(110) on YF₃(001) (β-YF₃ structure)", "metal_structure": "caesium chloride", "model": "A clean film on a clean face, at 0 K. It is strained to a common cell with at least six of its atoms to a layer, and never to a smaller one or a multiple of that, even where the two lattices match, so it usually meets the face at many different sites. The work of adhesion is the work to part them, or twice the metal's surface energy if that is less. The contact angle follows from it by the Young–Dupré equation.", "method": "r²SCAN+rVV10 with PAW at 450 eV, in the DFT code. The learned potential PET-MAD searched for the face's reconstruction and the film's placing, and DFT relaxed the lowest that it found, with the ceramic's lower half held and the film's outer layers rigid. There is no dipole correction. Each material's crystal and surface energy, and an insulator's band edges, were calculated once beforehand, and aren't among this design's timed runs.", "check_against_measurements": {"summary": "The work of adhesion was compared with published wetting, mostly read at second hand (Harding 1970, Ogino 1973, Li 1992, Gladkikh 2015, and others). Nearly all is of liquid drops, whose works were divided by 0.78, the median ratio of the liquids' measured tensions to the calculated surface energies. On 46 pairs, changes were 0.73 J/m² off, against 0.84 for predicting none, but changes of substrate alone were no better than predicting none, and Fe, Co and Ni on silica came out about 1 J/m² too low. So the least change is supported only for a change of metal. A single contact angle, fitted to all pairs, does better, at 0.60. Pairs that reacted in the laboratory were left out, though some are allowed here, such as Ti on MgO. The angle was not scored, and the height and the barrier are unchecked. Three pairs that were found later, on Y₂O₃ and BaTiO₃, were missed by 0.4 to 0.6 J/m², and leave those figures nearly as they are. Only 16 of the listed crystals were compared, so the rest are unchecked, as are films of Sb, Bi and compounds.", "properties": {"work of adhesion": {"bar": "missed, with an error in a change of 0.73 J/m² where at most 0.45 was allowed, and 73% of signs right where 80% were needed", "least_change_taken_as_resolved": "0.8 J/m²"}}, "failed": {"a work of adhesion's change between two substrates": "an error in a change of 0.68 J/m², against a bar of 0.45 and 0.60 for predicting no change"}}, "warnings": ["The film is perfectly ordered, and none of its elements is let gather at a face. Its contact angle is only formal."], "work_of_adhesion_J_per_m2": 0.73, "work_to_part_J_per_m2": 0.73, "work_to_part_before_sides_relax_J_per_m2": 0.93, "work_to_part_by_PET_MAD_J_per_m2": 0.51, "contact_angle_degrees": 129, "metal_surface_energy_J_per_m2": 1.95, "ceramic_surface_energy_mean_of_both_faces_J_per_m2": 1.05, "first_layer_above_highest_ceramic_atom_angstrom": 2.16, "first_layer_to_nearest_ceramic_atom": {"Cu–F": {"least_angstrom": 2.1, "mean_angstrom": 2.73}, "Cu–Y": {"least_angstrom": 3.06, "mean_angstrom": 3.45}, "Pd–F": {"least_angstrom": 2.4, "mean_angstrom": 2.83}, "Pd–Y": {"least_angstrom": 2.79, "mean_angstrom": 3.55}}, "in_the_top_angstrom_of_a_cell_of_the_bare_face": "3 F and 1 Y", "area_angstrom2": 87.0, "film_principal_strains": [0.0536, -0.0513], "angle_as_laid_between_film_shortest_in_plane_bond_and_face_shortest_repeat_degrees": 32.8, "k_mesh": [3, 3, 1], "electron_barrier_with_HSE06_edges_eV": 4.75, "ceramic_HSE06_gap_on_its_mesh_eV": 10.32, "barrier_range_over_the_middle_atoms_eV": 1.0, "barrier_definition": "The bulk's HSE06 conduction edge, lined up on the electrostatic potential at the slab's middle atoms, less the slab's r²SCAN+rVV10 Fermi level. The range is the span of those atoms' line-ups. That span is between single sites of a thin, relaxed slab, and isn't the mean's error. In 173 test designs the innermost atoms alone moved the mean by at most about 0.25 eV.", "bulk_HSE06_and_r2SCAN_edges_seconds_on_16_CPUs": 31, "crystals": ["YF₃ is indexed in Pnma, with a = 6.364 Å, b = 6.838 Å, c = 4.347 Å, as DFT relaxed it. It started from the Crystallography Open Database's entry 4124705, which PET-MAD relaxed first.", "CuPd is indexed in Pm-3m, with a = 2.966 Å, as DFT relaxed it. It started from the Crystallography Open Database's entry 9008813, which PET-MAD relaxed first."], "structure_relaxed_by_PET_MAD": {"cell_angstrom": [[6.364, 6.838, 0.0], [-6.364, 6.838, 0.0], [0.0, 0.0, 27.623]], "elements": ["F", "F", "F", "F", "F", "F", "Y", "Y", "Y", "Y", "F", "F", "F", "F", "F", "F", "F", "F", "F", "F", "F", "F", "Y", "Y", "Y", "Y", "F", "F", "F", "F", "F", "F", "F", "F", "F", "F", "F", "F", "Y", "Y", "Y", "Y", "F", "F", "F", "F", "F", "F", "F", "F", "F", "F", "F", "F", "Y", "Y", "Y", "Y", "F", "F", "F", "F", "F", "F", "Pd", "Pd", "Pd", "Pd", "Pd", "Pd", "Pd", "Cu", "Cu", "Cu", "Cu", "Cu", "Cu", "Cu", "Pd", "Pd", "Pd", "Pd", "Pd", "Pd", "Pd", "Cu", "Cu", "Cu", "Cu", "Cu", "Cu", "Cu", "Pd", "Pd", "Pd", "Pd", "Pd", "Pd", "Pd", "Cu", "Cu", "Cu", "Cu", "Cu", "Cu", "Cu", "Pd", "Pd", "Pd", "Pd", "Pd", "Pd", "Pd", "Cu", "Cu", "Cu", "Cu", "Cu", "Cu", "Cu"], "positions_angstrom": [[2.521, 3.184, 5.501], [2.521, 10.023, 5.501], [-3.842, 7.071, 5.5], [2.522, 7.071, 5.5], [0.271, 5.128, 6.167], [0.271, 11.967, 6.167], [-2.383, 8.547, 6.3], [3.981, 8.547, 6.3], [2.376, 5.128, 6.665], [-3.988, 5.128, 6.665], [-0.283, 8.548, 6.825], [-0.283, 1.709, 6.825], [-2.026, 10.697, 6.897], [-2.026, 3.858, 6.897], [4.338, 6.398, 6.897], [-2.026, 6.398, 6.897], [1.156, 3.779, 8.04], [1.156, 10.618, 8.04], [1.156, 6.478, 8.039], [-5.208, 6.478, 8.039], [-3.347, 8.548, 8.199], [3.018, 8.548, 8.199], [-0.738, 11.967, 8.245], [-0.738, 5.129, 8.245], [0.832, 1.71, 8.853], [0.832, 8.548, 8.853], [3.321, 5.129, 8.955], [-3.043, 5.129, 8.955], [-1.056, 9.826, 9.094], [-1.056, 2.987, 9.094], [-1.056, 7.271, 9.094], [5.308, 7.271, 9.094], [2.171, 2.991, 10.273], [2.145, 9.822, 10.275], [-4.222, 7.271, 10.272], [2.17, 7.266, 10.274], [0.238, 5.126, 10.423], [0.232, 11.957, 10.426], [-2.34, 8.543, 10.543], [4.035, 8.546, 10.546], [2.485, 5.127, 11.08], [-3.951, 5.131, 11.022], [-0.116, 8.54, 11.133], [-0.121, 1.724, 11.155], [-2.011, 10.653, 11.33], [-2.086, 3.848, 11.346], [4.362, 6.42, 11.302], [-2.08, 6.41, 11.335], [1.243, 3.867, 12.53], [1.267, 10.72, 12.564], [1.25, 6.382, 12.522], [-5.136, 6.378, 12.559], [-3.346, 8.541, 12.546], [3.028, 8.536, 12.539], [-0.752, 11.958, 12.69], [-0.708, 5.124, 12.615], [0.924, 1.715, 13.115], [0.933, 8.542, 13.063], [3.52, 5.151, 13.349], [-2.66, 5.159, 13.614], [-0.78, 9.893, 13.656], [-0.808, 3.1, 13.626], [-0.783, 7.166, 13.59], [5.508, 7.187, 13.626], [2.766, 19.447, 15.664], [0.928, 15.526, 15.944], [-0.904, 25.329, 15.906], [0.01, 20.422, 15.782], [-1.813, 16.532, 15.824], [-2.785, 21.412, 15.806], [1.751, 24.284, 15.804], [2.274, 21.872, 15.794], [0.564, 17.99, 15.763], [5.003, 20.934, 15.671], [-0.507, 22.874, 15.795], [-2.413, 18.95, 15.619], [3.123, 17.008, 15.792], [-5.007, 19.912, 15.752], [3.654, 21.354, 17.869], [1.774, 17.436, 17.941], [-0.028, 13.553, 17.882], [0.884, 22.328, 17.905], [-0.944, 18.464, 17.82], [-1.835, 23.34, 17.918], [-3.625, 19.395, 17.871], [1.388, 19.886, 17.818], [-0.526, 16.006, 17.95], [3.982, 18.916, 17.892], [-1.382, 20.899, 17.887], [-3.206, 16.948, 17.89], [-4.056, 21.831, 17.953], [0.473, 24.785, 17.938], [2.715, 19.425, 20.026], [0.896, 15.517, 20.026], [-0.922, 25.286, 20.026], [-0.013, 20.402, 20.026], [-1.831, 16.494, 20.026], [-2.741, 21.378, 20.026], [1.805, 24.309, 20.026], [2.26, 21.867, 20.026], [0.442, 17.959, 20.026], [4.988, 20.89, 20.026], [-0.468, 22.844, 20.026], [-2.286, 18.936, 20.026], [3.169, 16.982, 20.026], [-5.014, 19.913, 20.026], [3.624, 21.378, 22.123], [1.805, 17.471, 22.123], [-0.013, 13.563, 22.123], [0.896, 22.355, 22.123], [-0.922, 18.448, 22.123], [-1.831, 23.332, 22.123], [-3.65, 19.424, 22.123], [1.351, 19.913, 22.124], [-0.468, 16.005, 22.124], [4.078, 18.936, 22.124], [-1.377, 20.89, 22.124], [-3.195, 16.982, 22.124], [-4.104, 21.867, 22.124], [0.442, 24.798, 22.124]]}, "structure_relaxed_by_DFT": {"cell_angstrom": [[6.364, 6.838, 0.0], [-6.364, 6.838, 0.0], [0.0, 0.0, 27.623]], "elements": ["F", "F", "F", "F", "F", "F", "Y", "Y", "Y", "Y", "F", "F", "F", "F", "F", "F", "F", "F", "F", "F", "F", "F", "Y", "Y", "Y", "Y", "F", "F", "F", "F", "F", "F", "F", "F", "F", "F", "F", "F", "Y", "Y", "Y", "Y", "F", "F", "F", "F", "F", "F", "F", "F", "F", "F", "F", "F", "Y", "Y", "Y", "Y", "F", "F", "F", "F", "F", "F", "Pd", "Pd", "Pd", "Pd", "Pd", "Pd", "Pd", "Cu", "Cu", "Cu", "Cu", "Cu", "Cu", "Cu", "Pd", "Pd", "Pd", "Pd", "Pd", "Pd", "Pd", "Cu", "Cu", "Cu", "Cu", "Cu", "Cu", "Cu", "Pd", "Pd", "Pd", "Pd", "Pd", "Pd", "Pd", "Cu", "Cu", "Cu", "Cu", "Cu", "Cu", "Cu", "Pd", "Pd", "Pd", "Pd", "Pd", "Pd", "Pd", "Cu", "Cu", "Cu", "Cu", "Cu", "Cu", "Cu"], "positions_angstrom": [[2.521, 3.184, 5.501], [2.521, 10.023, 5.501], [-3.842, 7.071, 5.5], [2.522, 7.071, 5.5], [0.271, 5.128, 6.167], [0.271, 11.967, 6.167], [-2.383, 8.547, 6.3], [3.981, 8.547, 6.3], [2.376, 5.128, 6.665], [-3.988, 5.128, 6.665], [-0.283, 8.548, 6.825], [-0.283, 1.709, 6.825], [-2.026, 10.697, 6.897], [-2.026, 3.858, 6.897], [4.338, 6.398, 6.897], [-2.026, 6.398, 6.897], [1.156, 3.779, 8.04], [1.156, 10.618, 8.04], [1.156, 6.478, 8.039], [-5.208, 6.478, 8.039], [-3.347, 8.548, 8.199], [3.018, 8.548, 8.199], [-0.738, 11.967, 8.245], [-0.738, 5.129, 8.245], [0.832, 1.71, 8.853], [0.832, 8.548, 8.853], [3.321, 5.129, 8.955], [-3.043, 5.129, 8.955], [-1.056, 9.826, 9.094], [-1.056, 2.987, 9.094], [-1.056, 7.271, 9.094], [5.308, 7.271, 9.094], [2.171, 2.989, 10.251], [2.149, 9.823, 10.263], [-4.218, 7.265, 10.259], [2.17, 7.264, 10.253], [0.241, 5.124, 10.394], [0.246, 11.956, 10.402], [-2.338, 8.541, 10.543], [4.035, 8.543, 10.537], [2.483, 5.12, 11.072], [-3.933, 5.131, 11.054], [-0.108, 8.539, 11.109], [-0.115, 1.713, 11.117], [-2.011, 10.651, 11.303], [-2.074, 3.848, 11.301], [4.358, 6.41, 11.278], [-2.065, 6.411, 11.301], [1.235, 3.861, 12.503], [1.253, 10.712, 12.537], [1.254, 6.378, 12.488], [-5.148, 6.373, 12.542], [-3.372, 8.538, 12.512], [3.027, 8.536, 12.505], [-0.759, 11.947, 12.682], [-0.713, 5.121, 12.599], [0.899, 1.71, 13.103], [0.939, 8.531, 13.056], [3.512, 5.132, 13.301], [-2.701, 5.158, 13.499], [-0.8, 9.859, 13.589], [-0.848, 3.082, 13.522], [-0.792, 7.166, 13.518], [5.487, 7.179, 13.575], [2.756, 19.462, 15.63], [0.932, 15.531, 15.894], [-0.908, 25.333, 15.859], [-0.014, 20.418, 15.746], [-1.822, 16.539, 15.755], [-2.779, 21.423, 15.764], [1.739, 24.283, 15.745], [2.272, 21.88, 15.788], [0.554, 17.983, 15.756], [5.022, 20.936, 15.664], [-0.523, 22.879, 15.75], [-2.454, 18.96, 15.577], [3.128, 17.025, 15.763], [-5.006, 19.912, 15.739], [3.648, 21.37, 17.831], [1.781, 17.454, 17.894], [-0.026, 13.586, 17.839], [0.871, 22.351, 17.851], [-0.952, 18.491, 17.766], [-1.831, 23.36, 17.862], [-3.632, 19.405, 17.832], [1.384, 19.908, 17.777], [-0.534, 16.042, 17.882], [3.991, 18.936, 17.846], [-1.389, 20.919, 17.846], [-3.2, 16.96, 17.826], [-4.043, 21.849, 17.894], [0.48, 24.817, 17.88], [2.708, 19.422, 19.96], [0.889, 15.515, 19.96], [-0.929, 25.284, 19.96], [-0.02, 20.399, 19.96], [-1.838, 16.492, 19.96], [-2.748, 21.376, 19.96], [1.798, 24.307, 19.96], [2.253, 21.864, 19.96], [0.435, 17.957, 19.96], [4.981, 20.888, 19.96], [-0.475, 22.841, 19.96], [-2.293, 18.934, 19.96], [3.162, 16.98, 19.96], [-5.02, 19.911, 19.96], [3.617, 21.376, 22.058], [1.798, 17.468, 22.058], [-0.02, 13.561, 22.058], [0.889, 22.353, 22.058], [-0.929, 18.445, 22.058], [-1.838, 23.33, 22.058], [-3.657, 19.422, 22.058], [1.344, 19.911, 22.058], [-0.475, 16.003, 22.058], [4.071, 18.934, 22.058], [-1.384, 20.888, 22.058], [-3.202, 16.98, 22.058], [-4.111, 21.864, 22.058], [0.435, 24.795, 22.058]]}, "run_times": ["search of a film's placings with PET-MAD (120 atoms): 98 s on 16 vCPUs (AMD EPYC).", "r²SCAN+rVV10 relaxation of a slab, 5 runs (56 to 120 atoms): 48 to 466 s each on 16 vCPUs (AMD EPYC, Intel Xeon).", "r²SCAN+rVV10 levels of a slab (120 atoms): 96 s on 16 vCPUs (AMD EPYC)."]}